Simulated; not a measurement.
{"formula": "Au2SbS2", "space_group": "C2/m", "property": "band gap under pressure", "method": {"name": "r²SCAN+rVV10, from cells of slightly less and more volume with the shape and atoms relaxed, at 0 K", "program": "dft", "known_error": "In our tests of r²SCAN on nine mostly stiff crystals without moments, the gap's dE/d ln V was on average 1.0 eV from the measured one and its dE/dP 7 meV per GPa, though a soft crystal's error per GPa can be many times that."}, "notes": ["The slopes leave out spin–orbit coupling, which can change them.", "The remaining notes are on the crystal's structure and ground state.", "Without spin–orbit coupling, a narrow gap in r²SCAN+rVV10 of a compound of Sb, Te, Hg or Tl can be too wide as well as too narrow."], "structure": {"cell": {"a": 6.506, "b": 14.528, "c": 5.139, "beta": 94.18}, "sites": [["Au", "4e", 0.25, 0.25, 0], ["Au", "4h", 0, 0.1323, 0.5], ["Sb", "4i", 0.2101, 0, 0.9407], ["S", "8j", 0.2046, 0.3746, 0.7256]], "relaxed_in": "r²SCAN+rVV10", "starting_structure": "a calculated one, made by putting other elements into a structure from the Materials Project or the Crystallography Open Database and relaxing it with the learned potential PET-OMat"}, "values": {"gap_slope_with_pressure_meV_per_GPa": -137, "gap_slope_with_log_volume_eV": 4.13, "least_direct_gap_slope_with_log_volume_eV": 2.72, "hydrostatic_bulk_modulus_GPa": 30.1}, "ground_state": {"method": "r²SCAN+rVV10", "program": "dft", "energy_above_hull_meV_per_atom": 34, "band_gap_eV": 0.77, "band_gap_with_spin_orbit_eV": 0.7, "magnetic_order": "none"}, "notes_on_the_results": {"notes": ["With 2% less and more volume (steps of 0.02 in ln V), and the shape and atoms relaxed, the pressure changes by +0.65 and −0.55 GPa, which is a bulk modulus of 30.1 GPa. Each 1% of volume changes a by 0.59%, b by 0.05% and c by 0.35%, and the angles too.", "The r²SCAN+rVV10 gap changes by −82 meV when squeezed and by +83 meV when stretched, so dE/d ln V is 4.13 eV and dE/dP is −137.2 meV per GPa.", "The least direct gap changes by −54 meV when squeezed and by +55 meV when stretched, so its dE/d ln V is 2.72 eV and its dE/dP is −90.6 meV per GPa."]}, "run_times": {"this_property": ["r²SCAN+rVV10 relaxation in a fixed cell, 9 runs (10 atoms, 162 k-points): from 6 s (1 step) to 22 s (5 steps) on 16 vCPUs (AMD EPYC), summing to 2.1 min.", "r²SCAN+rVV10 single point with band energies, 3 runs (10 atoms, 90 k-points): from 5 s to 8 s (both of those: bands at 47 k-points) on 16 vCPUs (AMD EPYC), summing to 21 s.", "Together these used 39 vCPU-minutes."]}}